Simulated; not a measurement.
{"formula": "Sc4NiAl3", "space_group": "P4/mmm", "property": "relaxed structure and formation energy", "method": {"name": "r²SCAN", "program": "dft", "known_error": "On alloys and other crystals with few anions or none in our tests, it missed measured formation enthalpies by 0.05 eV per atom and volumes by 1.5% on average. Its competing phases and elements may have used any of our builds. Put on one zero, their energies agreed within 0.13 meV per atom in nine of ten, but about one magnetic run in fifty ended in another state."}, "notes": ["A learned potential took the relaxation's first steps, and DFT finished it. No distortion of lower symmetry was looked for, except any that an order of spins or orbitals brings, so the crystal may be unstable against one.", "The hull is built from a list of measured and predicted phases of these elements, in the same method. Most of those were relaxed by a learned potential and then loosely by DFT, which in a few left the potential's cell as it was.", "In our tests the cohesive energies of 22 transition metals missed by 0.4 eV per atom on average, and a compound carries its elements' errors in proportion.", "The states at the Fermi level are averaged over about 0.1 eV.", "A label such as Sc1 counts that element's sites, in the structure's order.", "The formation energy is relative to hcp Sc (ferromagnetic in r²SCAN, unlike the real metal; the moments lower that metal by about 40 meV per Sc atom), ferromagnetic fcc Ni and fcc Al.", "Our list of phases has no other structure of this formula, so none was compared."], "structure": {"cell": {"a": 3.288, "c": 13.534}, "sites": [["Sc", "2g", 0, 0, 0.1094], ["Sc", "2g", 0, 0, 0.3695], ["Ni", "1c", 0.5, 0.5, 0], ["Al", "1d", 0.5, 0.5, 0.5], ["Al", "2h", 0.5, 0.5, 0.2399]], "relaxed_in": "r²SCAN", "before_relaxation": {"source": "a calculated one from the Alexandria database", "space_group": "P4/mmm", "cell": {"a": 3.293, "c": 13.674}, "sites": [["Sc", "2g", 0, 0, 0.1092], ["Sc", "2g", 0, 0, 0.3692], ["Ni", "1c", 0.5, 0.5, 0], ["Al", "1d", 0.5, 0.5, 0.5], ["Al", "2h", 0.5, 0.5, 0.2399]]}}, "values": {"formation_energy_eV_per_atom": -0.473, "energy_above_hull_meV_per_atom": 54, "cohesive_energy_eV_per_atom": 4.42, "band_gap_eV": 0.0, "states_at_fermi_level_per_eV_per_atom": 0.4, "unenhanced_sommerfeld_coefficient_mJ_per_K2_per_mol_of_atoms": 0.95, "density_g_per_cm3": 3.62, "volume_Å3_per_atom": 18.29, "magnetic_order": "none", "dimensions_of_bonding": 3, "is_polar": false, "nearest_neighbours_Å": {"Sc–Ni": 2.76, "Sc–Al": 2.91}, "neighbours": {"Sc1": "4 Ni at 2.76 Å, 4 Al at 2.92 Å and 6 Sc (1 at 2.96, 4 at 3.29 and 1 at 3.52 Å)", "Sc2": "8 Al (4 at 2.91 and 4 at 2.92 Å) and 6 Sc (4 at 3.29, 1 at 3.52 and 1 at 3.53 Å)", "Ni": "8 Sc at 2.76 Å and 2 Al at 3.25 Å", "Al1": "8 Sc at 2.92 Å and 4 Al at 3.29 Å", "Al2": "8 Sc (4 at 2.91 and 4 at 2.92 Å), 1 Ni at 3.25 Å and 4 Al at 3.29 Å"}, "shortest_distances_of_other_pairs_Å": {"Ni–Ni": 3.29}, "lowest_mixture_of_other_formulas": [{"formula": "Sc11Ni4Al9", "space_group": "Cmmm", "share_of_atoms": 0.75, "formation_energy_eV_per_atom": -0.569, "structure_is_from": "Alexandria"}, {"formula": "Sc2Al", "space_group": "P6_3/mmc", "share_of_atoms": 0.188, "formation_energy_eV_per_atom": -0.376, "structure_is_from": "the Materials Project"}, {"formula": "ScAl", "space_group": "Pbam", "share_of_atoms": 0.062, "formation_energy_eV_per_atom": -0.479, "structure_is_from": "OQMD"}], "energy_above_that_mixture_meV_per_atom": 54}, "notes_on_the_results": {"notes": ["The relaxed crystal is itself among the listed phases, one from Alexandria.", "No lower state came from starting with parallel or opposed spins."]}, "run_times": {"relaxation_and_ground_state": ["The learned potential PET-OMat, first guess at the structure, which DFT may not use (8 atoms): 12 s on 4 vCPUs (AMD EPYC).", "r²SCAN single point, 9 runs: from 8 s (8 atoms, 64 k-points, spin-polarised) to 25 s (16 atoms, 128 k-points, spin-polarised, light settings) on 4 vCPUs (AMD EPYC), summing to 2.3 min.", "r²SCAN single point (16 atoms, 128 k-points, spin-polarised, light settings): 12 s on 16 vCPUs (AMD EPYC).", "r²SCAN relaxation, 2 runs (8 atoms, 256 k-points, spin-polarised, 8 steps): 14 to 17 s each on 16 vCPUs (AMD EPYC).", "r²SCAN relaxation (8 atoms, 256 k-points, 2 steps): 12 s on 4 vCPUs (Intel Xeon).", "r²SCAN single point with band energies (8 atoms, 288 k-points, bands at 169 k-points): 14 s on 4 vCPUs (AMD EPYC).", "Together these used 23 vCPU-minutes."]}}